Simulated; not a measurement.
{"formula": "Cr2RhIr", "space_group": "Cmmm", "property": "electric field gradients and quadrupole couplings", "method": {"name": "r²SCAN", "program": "dft", "known_error": "These runs use the DFT code's usual PAW data, as the ground state did."}, "notes": ["The gradients are for atoms at rest. Vzz is the tensor's principal value of largest size. A coupling is the size of eQVzz/h, for the isotope's tabulated quadrupole moment Q (Stone, IAEA, INDC(NDS)-0833, 2021).", "Spin–orbit coupling is left out, which can move the gradients at and beside Ir. In our tests it moved some heavy elements' by next to nothing, and Bi's in Bi₂Se₃ by over half.", "The gradients are those of the magnetic state, whose order, uneven filling of the orbitals or slight distortion can give a site a gradient or an asymmetry that the structure's symmetry forbids. Where it makes a site's atoms differ, the largest is given. An NQR line leaves out the hyperfine field of that order, which would split it.", "The remaining notes are on the crystal's structure and ground state.", "r²SCAN can give a metal moments that are too large, or that the real one lacks, and can choose the wrong order.", "r²SCAN's large moments on Cr made several metals' volumes over 5% too large in our tests."], "caution": "Some of these results are doubtful; see the notes after them.", "values": {"sites": {"Cr": {"Vzz_1e21_V_per_m2": -1.66, "asymmetry": 0.47, "isotope": "53Cr", "quadrupole_coupling_size_MHz": 6.03, "highest_NQR_line_MHz": 3.12}, "Rh": {"Vzz_1e21_V_per_m2": 3.13, "asymmetry": 0.97}, "Ir": {"Vzz_1e21_V_per_m2": -7.74, "asymmetry": 0.72, "Vzz_axis": "along c (towards a neighbouring Ir)", "isotope": "191Ir", "quadrupole_coupling_size_MHz": 153, "highest_NQR_line_MHz": 82.7}}}, "structure": {"cell": {"a": 5.439, "b": 7.368, "c": 2.718}, "sites": [["Cr", "4e", 0.25, 0.25, 0], ["Rh", "2c", 0.5, 0, 0.5], ["Ir", "2d", 0, 0, 0.5]], "relaxed_in": "r²SCAN", "starting_structure": "a calculated one from the Alexandria database"}, "ground_state": {"method": "r²SCAN", "program": "dft", "energy_above_hull_meV_per_atom": null, "magnetic_order": "antiferromagnetic"}, "notes_on_the_results": {"notes": ["By Löwdin's projections in the DFT code, Ir's d orbitals hold 7.98 electrons, and dxy + dx²−y² − (dxz + dyz)/2 − dz² is +0.05, with z along the axis of Vzz. These counts move charge from anions to cations, so they compare only between sites with like neighbours, and to about 0.03 electron. A positive imbalance makes Vzz more positive, but uneven p orbitals, which aren't counted, often outweigh it.", "The gradient at Ir is less sure than the known error says.", "At Cr and Rh, a coarser mesh of k-points may change the gradient by up to a quarter, or by 0.04 × 10²¹ V/m² where it is small.", "Where the asymmetry is near 1, Vzz's sign and axis say little.", "The remaining notes are on the crystal's structure and ground state.", "We don't give the energy above the hull, which is in doubt."]}, "run_times": {"this_property": ["r²SCAN single point with electric field gradients (8 atoms, 3,888 k-points, spin-polarised): 92 s on 16 vCPUs (Intel Xeon).", "r²SCAN single point with electric field gradients on a coarser k-mesh as a check (8 atoms, 12×12×12 k-mesh, spin-polarised): 41 s on 16 vCPUs (Intel Xeon).", "r²SCAN single point (8 atoms, 10×10×10 k-mesh, spin-polarised): 74 s on 16 vCPUs (Intel Xeon).", "Together these used 55 vCPU-minutes."]}}